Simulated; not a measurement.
{"formula": "Ti2TaAu", "space_group": "P4/mmm", "property": "electric field gradients and quadrupole couplings", "method": {"name": "r²SCAN", "program": "dft", "known_error": "These runs use's own PAW data, which differ from the ground state's."}, "notes": ["The gradients are for atoms at rest. Vzz is the tensor's principal value of largest size. A coupling is the size of eQVzz/h, for the isotope's tabulated quadrupole moment Q (Stone, IAEA, INDC(NDS)-0833, 2021).", "Spin–orbit coupling is left out, which can move the gradients at and beside Ta and Au. In our tests it moved some heavy elements' by next to nothing, and Bi's in Bi₂Se₃ by over half."], "caution": "Some of these results are doubtful; see the notes after them.", "structure": {"cell": {"a": 3.248, "c": 6.448}, "sites": [["Ti", "2g", 0, 0, 0.2441], ["Ta", "1c", 0.5, 0.5, 0], ["Au", "1d", 0.5, 0.5, 0.5]], "relaxed_in": "r²SCAN", "starting_structure": "a calculated one from the Alexandria database"}, "values": {"sites": {"Ti": {"Vzz_1e21_V_per_m2": 1.55, "asymmetry": 0.0, "isotope": "49Ti", "quadrupole_coupling_size_MHz": 9.27, "highest_NQR_line_MHz": 1.99}, "Ta": {"Vzz_1e21_V_per_m2": 27.3, "asymmetry": 0.0, "isotope": "181Ta", "quadrupole_coupling_size_MHz": 2094, "highest_NQR_line_MHz": 449}, "Au": {"Vzz_1e21_V_per_m2": -29.3, "asymmetry": 0.0, "Vzz_axis": "along c", "isotope": "197Au", "quadrupole_coupling_size_MHz": 388, "highest_NQR_line_MHz": 194}}}, "ground_state": {"method": "r²SCAN", "program": "dft", "energy_above_hull_meV_per_atom": 61, "magnetic_order": "none"}, "notes_on_the_results": {"notes": ["By Löwdin's projections in the DFT code, Au's d orbitals hold 9.55 electrons, and dxy + dx²−y² − (dxz + dyz)/2 − dz² is +0.05, with z along the axis of Vzz. These counts move charge from anions to cations, so they compare only between sites with like neighbours, and to about 0.03 electron. A positive imbalance makes Vzz more positive, but uneven p orbitals, which aren't counted, often outweigh it.", "The gradient at Au is less sure than the known error says. Those of linear gold(I) were 11 to 38% too small, and those of square-planar gold(III) up to 1.9 mm/s off, most of all where the measured one is near zero.", "At Ti and Ta, a coarser mesh of k-points may change the gradient by up to a quarter, or by 0.04 × 10²¹ V/m² where it is small."]}, "run_times": {"this_property": ["r²SCAN single point with electric field gradients (4 atoms, 14,872 k-points): 3.6 min on 4 vCPUs (Intel Xeon).", "r²SCAN single point with electric field gradients on a coarser k-mesh as a check (4 atoms, 5,776 k-points): 1.9 min on 4 vCPUs (Intel Xeon).", "r²SCAN single point (4 atoms, 3,200 k-points): 35 s on 4 vCPUs (Intel Xeon).", "Together these used 24 vCPU-minutes."]}}